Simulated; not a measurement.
{"formula": "Be2Sn2AsP3", "space_group": "C2", "property": "Seebeck coefficient against doping and temperature", "of": {"carriers": "holes"}, "method": {"name": "Boltzmann equation at a constant relaxation time, on r²SCAN's bands with spin–orbit coupling", "program": "The DFT code and BoltzTraP2 26.3.1"}, "notes": ["BoltzTraP2 interpolated the bands from 502 k-points that symmetry leaves distinct, and misses further points near the edges by about 2 meV.", "Each mass is that of one parabolic band with as many holes and the same conductivity or Seebeck coefficient. Those are of the holes alone, and count the undoped crystal's own among them.", "The values without an axis are for grains of all orientations side by side. In so low a symmetry the axes are the conductivity's principal ones, which are found anew at each doping and temperature.", "While one sign of carrier conducts, the coefficient depends on how the relaxation time changes with energy, and not on its length. The second set of values has scattering in proportion to the density of states, which in doped crystals missed measurements by more, nearly always falling short, and sometimes had the wrong sign.", "Doping only moves the Fermi level in the static crystal's bands, which is crude at 10²¹ per cm³. Phonon drag and polarons are left out, and whether the crystal can be so doped or so heated isn't calculated."], "caution": "Some of these results are doubtful; see the notes after them.", "values": {"net_doping_per_cm3": [1e+18, 1e+19, 1e+20, 1e+21], "seebeck_coefficient_microvolt_per_K": {"300 K": [390, 213, 101, 40], "600 K": [537, 344, 183, 76], "900 K": [606, 426, 245, 107]}, "seebeck_coefficient_with_scattering_by_density_of_states_microvolt_per_K": {"300 K": [294, 121, 38, 21], "600 K": [418, 228, 88, 38], "900 K": [490, 306, 140, 55]}, "seebeck_coefficient_by_axis_microvolt_per_K": {"best conducting": {"300 K": [380, 201, 91, 36], "600 K": [518, 326, 168, 69], "900 K": [592, 407, 228, 99]}, "second": {"300 K": [403, 226, 106, 40], "600 K": [547, 354, 186, 75], "900 K": [604, 430, 247, 106]}, "third": {"300 K": [406, 234, 122, 46], "600 K": [576, 383, 216, 87], "900 K": [643, 466, 279, 121]}}, "conductivity_over_relaxation_time_1e18_per_ohm_m_s": {"300 K": [0.083, 0.78, 6.6, 57], "600 K": [0.07, 0.69, 6.4, 56], "900 K": [0.065, 0.63, 6.1, 55]}, "conductivity_over_relaxation_time_by_axis_1e18_per_ohm_m_s": {"best conducting": {"300 K": [0.15, 1.3, 9.9, 68], "600 K": [0.11, 1.1, 9.1, 67], "900 K": [0.092, 0.9, 8.3, 66]}, "second": {"300 K": [0.072, 0.7, 6.8, 57], "600 K": [0.067, 0.67, 6.5, 57], "900 K": [0.065, 0.63, 6.2, 56]}, "third": {"300 K": [0.031, 0.3, 3.3, 44], "600 K": [0.033, 0.33, 3.5, 44], "900 K": [0.037, 0.37, 3.8, 44]}}, "undoped_seebeck_coefficient_microvolt_per_K": {"600 K": -1, "900 K": 15}, "undoped_seebeck_coefficient_with_scattering_by_density_of_states_microvolt_per_K": {"600 K": 262, "900 K": 117}, "undoped_seebeck_coefficient_by_axis_microvolt_per_K": {"best conducting": {"600 K": 48, "900 K": 8}, "second": {"600 K": -202, "900 K": -119}, "third": {"600 K": 376, "900 K": 355}}, "undoped_conductivity_over_relaxation_time_1e18_per_ohm_m_s": {"600 K": 0.00022, "900 K": 0.013}, "undoped_conductivity_over_relaxation_time_by_axis_1e18_per_ohm_m_s": {"best conducting": {"600 K": 0.00029, "900 K": 0.017}, "second": {"600 K": 0.00026, "900 K": 0.015}, "third": {"600 K": 9.9e-05, "900 K": 0.0063}}, "undoped_carriers_of_each_sign_per_cm3": {"600 K": 1600000000000000.0, "900 K": 1e+17}, "fermi_level_below_the_valence_band_top_eV": {"300 K": [-0.04, 0.02, 0.14, 0.39], "600 K": [-0.17, -0.04, 0.11, 0.38], "900 K": [-0.32, -0.14, 0.06, 0.36]}, "conductivity_mass_in_electron_masses": {"300 K": [0.34, 0.36, 0.42, 0.5], "600 K": [0.4, 0.41, 0.44, 0.5], "900 K": [0.44, 0.44, 0.46, 0.51]}, "seebeck_mass_in_electron_masses": {"300 K": [0.45, 0.5, 0.79, 1.3], "600 K": [0.7, 0.72, 0.89, 1.3], "900 K": [0.91, 0.92, 1.0, 1.3]}, "highest_power_factor_over_relaxation_time_1e10_W_per_m_K2_s": {"300 K": 9.2, "600 K": 32, "900 K": 63}, "doping_at_that_power_factor_per_cm3": {"300 K": 8e+20, "600 K": 9e+20, "900 K": 1e+21}, "seebeck_coefficient_at_that_power_factor_microvolt_per_K": {"300 K": 46, "600 K": 82, "900 K": 107}, "with_a_coefficient_of_at_least_100_microvolt_per_K": {"highest_power_factor_over_relaxation_time_1e10_W_per_m_K2_s": {"300 K": 6.8, "600 K": 31}, "doping_at_that_power_factor_per_cm3": {"300 K": 1e+20, "600 K": 5e+20}, "seebeck_coefficient_at_that_power_factor_microvolt_per_K": {"300 K": 101, "600 K": 101}}, "gap_of_these_bands_eV": 1.04}, "structure": {"cell": {"a": 12.241, "b": 5.459, "c": 5.459, "beta": 116.31}, "sites": [["Be", "4c", 0.1285, 0, 0.3872], ["Sn", "4c", 0.1259, 0.5118, 0.872], ["As", "2a", 0, 0.2001, 0], ["P", "2b", 0, 0.8081, 0.5], ["P", "4c", 0.2499, 0.2562, 0.7005]], "relaxed_in": "r²SCAN", "starting_structure": "a calculated one from the Open Quantum Materials Database"}, "ground_state": {"method": "r²SCAN", "program": "dft", "energy_above_hull_meV_per_atom": 6, "magnetic_order": "none"}, "notes_on_the_results": {"notes": ["The undoped crystal's own electrons and holes change the coefficient by 10 μV/K or more up to 10¹⁸ per cm³ at 900 K, and the second set's often at heavier doping and lower temperature too. Those values hang on the gap, and on giving electrons and holes the same relaxation time. r²SCAN usually makes a gap too narrow. HSE06 gives these bands a gap of 1.44 eV.", "The bands have a gap of 1.04 eV, against a gap of 1.07 eV without spin–orbit coupling.", "Within 0.3 eV of their top, the valence bands have maxima at Γ (one valley), at Γ (one valley, 0.12 eV lower) and at Γ (one valley, 0.28 eV lower).", "The undoped values hang on the gap, and the coefficient above all on the assumption that electrons and holes have the same relaxation time. At 600 K the two sets disagree even in its sign, so the bands alone don't settle it. At 600 K they hold only for a perfect crystal, since a real one's defects can outnumber so few carriers. At 300 K the gap is too wide for the sums to give them.", "The highest power factor is sought among the dopings of 10¹⁷ to 10²¹ per cm³ that give the coefficient the carriers' own sign, and leave the Fermi level within 0.5 eV of the gap. At 900 K it is still rising at one of those limits. At 300 and 600 K its coefficient is under 100 μV/K in size, so the carriers' own conduction of heat would leave a poor thermoelectric.", "The remaining notes are on the crystal's structure and ground state.", "At its size, the gap in r²SCAN is typically 20 to 40% too narrow, by our tests, and can be under half the real one."], "on_the_method": {"known_error": "In our only tests with gaps over 1 eV in r²SCAN, on three oxides and TiCoSb, whose gaps reach 2.2 eV, it fell short of all 14 measured coefficients, typically by a third."}}, "run_times": {"this_property": ["r²SCAN+SOC single point with band energies, 3 runs (8 atoms, 60 k-points): from 14 s (bands at 72 k-points) to 63 s (bands at 257 k-points) on 16 vCPUs (AMD EPYC), summing to 1.8 min.", "BoltzTraP2, band interpolation and Boltzmann transport (8 atoms, 16 bands, 502 irreducible k-points): 9 s on 4 vCPUs (AMD EPYC).", "BoltzTraP2, band interpolation and search for valleys (8 atoms, 16 bands, 502 irreducible k-points): 8 s on 4 vCPUs (AMD EPYC).", "Together these used 30 vCPU-minutes."]}}